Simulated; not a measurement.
{"formula": "Cs3Rb2I5", "space_group": "C2/m", "property": "refractive index and optical absorption", "method": {"name": "r²SCAN+rVV10 by independent particles, moved to HSE06's gap, without excitons, local fields, phonons or spin–orbit coupling", "program": "dft", "known_error": "In our tests on 54 crystals with direct gaps over 1.2 eV, it missed the refractive index measured below the gap by 3% on average, while Abbe numbers were about a quarter too high, and absorption near the edge was often only half the measured."}, "notes": ["The onsets rest on HSE06's gap, which is too narrow in such halides, and leave out excitons, which lower a real edge and so take back part of that error. In our tests on five, that gap lay from 1.5 eV under the measured edge of absorption to 0.3 above it.", "The remaining notes are on the crystal's structure and ground state.", "The gap of a halide in r²SCAN+rVV10 is typically 25 to 35% too narrow, by our tests.", "With spin–orbit coupling a gap in r²SCAN+rVV10 is usually too narrow, so it needn't be nearer the real one than the gap without."], "caution": "Some of these results are doubtful; see the notes after them.", "values": {"refractive_index_at_long_wavelengths": 1.7, "electronic_permittivity": 2.89, "refractive_index_at_589_nm": 1.74, "birefringence_at_long_wavelengths": 0.001, "birefringence_at_589_nm": 0.002, "abbe_number": 27, "onset_of_direct_absorption_at_1_per_μm_eV": 4.96, "onset_above_band_gap_eV": 0.02, "onset_of_direct_absorption_at_10_per_μm_eV": 5.48, "direct_absorption_at_589_nm_per_μm": 0, "efficiency_of_an_ideal_solar_cell_0.5_μm_thick_by_direct_absorption_percent": 0.0}, "structure": {"cell": {"a": 17.621, "b": 5.316, "c": 13.07, "beta": 119.62}, "sites": [["Cs", "2a", 0, 0, 0], ["Cs", "4i", 0.206, 0, 0.7975], ["Rb", "4i", 0.4019, 0, 0.5952], ["I", "2c", 0, 0, 0.5], ["I", "4i", 0.1959, 0, 0.3132], ["I", "4i", 0.4031, 0, 0.1102]], "relaxed_in": "r²SCAN+rVV10", "starting_structure": "a calculated one from the Alexandria database"}, "ground_state": {"method": "r²SCAN+rVV10", "program": "dft", "energy_above_hull_meV_per_atom": 28, "magnetic_order": "none"}, "notes_on_the_results": {"notes": ["Every transition is moved up by 0.53 eV, which makes the least direct gap 4.94 eV, as in HSE06. That is also its band gap.", "The transition across r²SCAN+rVV10's least direct gap, at Γ, is allowed: its Kane energy 2|p|²/m is 7.17 eV, as a mean over polarisations. That is summed over the 3 transitions within about 0.03 eV of the lowest.", "The polarisations' onsets lie close together: their spread, from where one reaches 1 per μm to where all do, is 0.01 eV.", "Up to 12 eV, the mean ε₂, smoothed by 0.1 eV, has peaks of 4.5 at 7.0 eV, 5.1 at 8.5 eV and 1.2 at 11.3 eV.", "Spin–orbit coupling, which is left out, narrows the least direct gap by 0.34 eV, and may move the onsets by as much."]}, "run_times": {"this_property": ["HSE06 single point with band energies (10 atoms, 16 k-points, bands at 4 k-points): 27 s on 16 vCPUs (Intel Xeon).", "r²SCAN+rVV10 single point with independent-particle optics (10 atoms, 36 k-points, 151 bands, k·p interpolation between the k-points): 2.2 min on 4 vCPUs (Intel Xeon).", "r²SCAN+rVV10 single point with independent-particle optics (10 atoms, 36 k-points, 1 k-point for the optics, 38 empty bands): 58 s on 4 vCPUs (Intel Xeon).", "Together these used 20 vCPU-minutes."]}}